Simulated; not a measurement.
{"step": "Ir(C2H4)2(Cp)* → Ir(cyclo[CCHCHCHCH])(C2H4)2* + H*", "covered_by": "NH*, 14 in the cell, or 7.7 a nm²", "abbreviations": {"Cp": "cyclopentadienyl, C5H5"}, "face": "Ir(211)", "about": "Part of a network of reactions for the thermal atomic layer deposition of Ir on itself. The slab was cut from the crystal at rev-vdW-DF2's lattice (a = 3.859 Å), and is 8.5 Å thick, with its lowest 50% of atoms held. It has (111) terraces three atoms wide, between (100) steps. In rev-vdW-DF2's tests of this slab with Cl, CO and an adatom, a finer k-mesh than the energies' moved an energy of adsorption by up to 0.008 eV (0.4%), a wider cell (where the site was the same) by 0.009 eV (0.5%), and more held layers by 0.02 eV (1.2%), where the percentages are of those energies' mean size.", "method": "Plane-wave PAW DFT in our DFT code. rev-vdW-DF2 made the structures and vibrations, from starts that learned potentials proposed, and r²SCAN+rVV10, optB88-vdW and RPBE are single points on those structures. optB88-vdW is close kin to rev-vdW-DF2, so their agreement shows little. RPBE has no dispersion, so it binds large fragments too weakly, to the slab and to each other. A star marks what is adsorbed. Energies are electronic, with no zero-point energy unless they say so. PET-MAD ran with D3 dispersion. The slab is Ir120, with its lowest 60 atoms held, in a cell of 1.82 nm² by 27.5 Å, with a dipole correction. Its k-mesh is 2×2 shifted for structures and 2×2 shifted for energies, which are extrapolated from a Gaussian smearing of 0.2 eV. Each energy had a search for lower electronic states. rev-vdW-DF2's also tested for a magnet, and the other methods have spin only where it found one. In a bond or a structure the slab's atoms are marked (s) and the layer's (l), and z is from the slab's highest atom under the layer alone. Atoms count as bonded within 1.22 times the sum of their covalent radii plus 0.1 Å, and hollows of different stacking aren't told apart. Wavenumbers are with the slab held still, so by the reduced mass the stretch of a bond to one of its atoms is too low, by up to about half where that atom is much the lighter. The layer is held still too, so the stretch of a heavy atom's bond to one of its light atoms can be several times too low. The layer's copies are spectators, and whatever the equation names is added to them. Every structure has that same count, which stay whole on the slab but are arranged anew, and its energy is taken against the layer alone, as its own search arranged it, which needn't be the lowest way. What is added can squeeze the spectators into the rest of a small cell, which can cost more than on a wide face at this coverage. Only a metal atom that is added, bare or in a complex, may bond to spectators, and not if one of its ligands is their like. Any other bond to one counts as another species, and so as another step. Whether such a layer would form, or last at a process's temperature, isn't tested here. Each reactant and product is at its lowest found, in a cell of its own with the whole layer. But Ir(C2H4)2(Cp)* was sought by landing the free molecule, so a lower form may lie behind a barrier. A path may pass through such a form, and the values still count from the given one.", "the_layer_alone_in_rev-vdW-DF2": {"copies_by_their_bonds": {"N to 2 Ir": 7, "N to 3 Ir": 7}}, "search": "The learned potential PET-MAD began 18 scans and 40 guesses with the bonds half made, tried tops in 112 further arrangements of the spectators, and refined the lowest. A further search put DFT's top on the clean face among the spectators. DFT tried only the lowest few paths, and a lower one may exist. Moves between sites, of the spectators too, are taken to be faster than the step.", "known_errors": ["Against 15 barriers of small molecules on Ru, Rh, Ir and NiAl, derived from measurements (three are those of functionals that match molecular beams, one of them RPBE), the mean absolute error was 0.41 eV (46% of the mean size) in rev-vdW-DF2, 0.50 (55%) in r²SCAN+rVV10, 0.35 (39%) in optB88-vdW and 0.16 (18%) in RPBE. On average rev-vdW-DF2 put the 7 from the gas 0.56 eV (77%) too low, the 5 splittings on the surface 0.29 eV (31%) too low and the 3 recombinations 0.28 eV (22%) too high. In rev-vdW-DF2, 29 differences between them of over 0.2 eV (0.87 on average) were 58% off, and 86% had the right sign. So rev-vdW-DF2 missed our pass mark (0.2 eV and 25%, with differences under 50% off and 85% right in sign). RPBE met it. Trends between faces are barely tested. No measured case had a halogen, a precursor or a large ligand, or was on Mo or a silicide.", "In all 26 whole reactions that were checked against tabulated enthalpies (of metal halides, carbonyls and RuO₄), all four methods put the way from the gaseous precursor to the film too far uphill, by a mean 1.6 to 1.9 eV a molecule (47% to 57% of the mean size). Their spread doesn't show this error, and how it's shared among the steps is unknown.", "That check is of clean faces. Among spectators only two values were checked, water's binding among O on Ru and CO's barrier to burning among O on Rh (with 0.44 of a layer, against the measured 0.5), and the mean absolute error was 0.18 eV (20% of the mean size) in rev-vdW-DF2, 0.33 (37%) in r²SCAN+rVV10, 0.18 (21%) in optB88-vdW and 0.27 (30%) in RPBE. These are too few for a pass.", "A lower arrangement may exist. A fragment that is no step's reactant has seldom had such a start.", "Of 161 random states and tops on covered faces, a search twice as long from another seed found one lower by over 0.1 eV for 29 (18%), by 1.12 eV at most, and only a higher one for 25. It found one for 1 of the 2 that had none.", "In 14 random cases with no spin in the narrower cells, VASP's r²SCAN+rVV10 gave the saddles' heights over their two ends within 0.008 eV of this program's on average (1.0% of their mean size), and 0.04 eV at worst."], "outcome": "The top is a saddle that was converged on DFT's forces, with a negative curvature along its mode. DFT relaxations from its two sides gave the structures before and after it. Those could stop at 0.05 eV/Å, so either may be a shelf and no true minimum.", "top_above_the_reactants_eV": {"covered": {"rev-vdW-DF2": 0.73, "r²SCAN+rVV10": 1.13, "optB88-vdW": 0.39, "RPBE": -1.29, "range": "2.42 eV, 273% of their mean size (0.74 eV without RPBE)"}, "clean": {"rev-vdW-DF2": 1.1, "r²SCAN+rVV10": 1.07, "optB88-vdW": 1.23, "RPBE": 1.41}}, "top_above_the_free_molecule_eV": {"covered": {"rev-vdW-DF2": -0.32, "r²SCAN+rVV10": -0.64, "optB88-vdW": -0.46, "RPBE": 1.34, "range": "1.98 eV, 287% of their mean size (0.32 eV without RPBE)", "signs": "differ, but only by RPBE's"}, "clean": {"rev-vdW-DF2": -3.82, "r²SCAN+rVV10": -4.56, "optB88-vdW": -3.51, "RPBE": -0.93}}, "rise_of_the_top_from_the_clean_face_eV": {"rev-vdW-DF2": 3.5, "r²SCAN+rVV10": 3.91, "optB88-vdW": 3.05, "RPBE": 2.27, "range": "1.64 eV, 52% of their mean size (0.86 eV without RPBE)", "signs": "agree"}, "rates": {"about": "By transition-state theory, at kT/h over the highest in free energy of the top and the two sides, with no tunnelling, diffusion or count of equivalent paths. Where two fragments meet, a constant is per site, and is to be multiplied by both coverages. The adsorbate's atoms vibrate harmonically on a rigid slab, with imaginary modes and those under 50 cm⁻¹ raised to that, which understates the entropy of what is loosely bound. They leave out the layer's own vibrations and the entropy of its arrangements. The products apart have no energy here, so no rise to them is counted.", "°C": [200, 300, 400], "forward": {"rev-vdW-DF2_zero_point_change_to_the_top_eV": -0.1, "rev-vdW-DF2_prefactor_over_the_top_at_300_°C_per_s": "3.9e+14", "log10_rate_constant_per_s": {"rev-vdW-DF2": [7.7, 9.0, 9.9], "r²SCAN+rVV10": [3.5, 5.5, 7.0], "optB88-vdW": [11.3, 12.0, 12.5], "RPBE": [13.0, 13.1, 13.1], "range": [9.5, 7.6, 6.1], "range_without_RPBE": [7.8, 6.5, 5.5]}}, "from_the_gas": {"about": "Of an ideal gas that is trapped at every collision, and then either leaves or takes this step, on 15 sites a nm². It assumes a free way to where the path begins, which may be a ready hole in the layer, so the real chance may be orders of magnitude lower.", "collisions_per_site_and_s_at_10_Pa": [4600.0, 4100.0, 3800.0], "log10_chance_per_collision_if_the_way_in_is_free": {"rev-vdW-DF2": [-1.9, -2.5, -2.9], "r²SCAN+rVV10": [0.0, -0.1, -0.6], "optB88-vdW": [-0.5, -1.2, -1.8], "RPBE": [-35.8, -30.8, -27.2], "range": [35.8, 30.7, 26.6], "range_without_RPBE": [1.9, 2.4, 2.3]}}}, "in_rev-vdW-DF2": {"apart": {"Ir(C2H4)2(Cp)*": "Ir to 5 Ir; C to 1 Ir (×6)"}, "along_the_path": {"before": {"eV_against_the_top_on_the_structures_mesh": -0.01, "parting_C20–H21_Å": 1.2, "bonded": "C to 1 Ir; H to 1 Ir"}, "top": {"eV_against_the_top_on_the_structures_mesh": 0.0, "parting_C20–H21_Å": 1.35, "bonded": "C to 1 Ir; H to 1 Ir"}, "after": {"eV_against_the_top_on_the_structures_mesh": -0.72, "parting_C20–H21_Å": 2.39, "bonded": "C to 1 Ir; H to 2 Ir"}}, "at_the_top": {"bonds_to_the_slab_Å": {"C20–Ir(s)": [2.12], "H21–Ir(s)": [1.73]}, "own_bonds_Å": {"Ir1–C2": 2.13, "Ir1–C5": 2.11, "C2–C5": 1.44, "Ir1–C8": 2.13, "Ir1–C11": 2.13, "C8–C11": 1.44, "Ir1–C14": 2.21, "Ir1–C16": 2.24, "C14–C16": 1.44, "Ir1–C18": 2.25, "C16–C18": 1.44, "Ir1–C20": 2.37, "C18–C20": 1.45, "C20–H21": 1.35, "Ir1–C22": 2.25, "C14–C22": 1.44, "C20–C22": 1.44}, "bader_charge_e": -0.04, "bader_charges_e": {"Ir1": 0.55, "C2": -0.11, "C5": -0.1, "C8": -0.12, "C11": -0.12, "C14": -0.12, "C16": -0.09, "C18": -0.12, "C20": -0.18, "C22": -0.1}, "work_function_eV": {"the_layer_alone": 3.64, "with_it": 3.69}, "wavenumbers_cm-1": "383i 34 41 61 74 87 138 153 156 204 219 246 249 315 347 399 448 459 526 542 573 583 750 773 788 793 796 801 813 838 846 879 887 893 898 956 982 991 992 1001 1008 1037 1091 1152 1162 1178 1179 1181 1279 1312 1354 1382 1419 1422 1460 1470 1673 2980 2995 3006 3015 3051 3063 3077 3094 3105 3113 3122 3152", "to_the_nearest_spectators_Å": ["H10–H(l) 2.04", "Ir1–H(l) 2.53", "H4–N(l) 2.56"], "structure_Å": "Ir1 0.00 0.00 3.43; C2 2.13 -0.13 3.38; H3 2.46 -1.16 3.21; H4 2.62 0.59 2.72; C5 1.67 0.27 4.68; H6 1.82 1.31 5.00; H7 1.70 -0.44 5.51; C8 -0.52 2.01 3.89; H9 -0.08 2.39 4.81; H10 -1.61 2.14 3.85; C11 0.25 1.98 2.69; H12 1.29 2.33 2.72; H13 -0.21 2.11 1.70; C14 -0.45 -2.12 3.83; H15 0.21 -2.75 4.43; C16 -1.56 -1.35 4.30; H17 -1.90 -1.28 5.33; C18 -2.12 -0.69 3.16; H19 -2.96 0.01 3.17; C20 -1.47 -1.14 1.95; H21 -1.34 -0.12 1.08; C22 -0.37 -1.97 2.40; H23 0.36 -2.44 1.74; Ir(s) -2.22 -1.11 -0.03; H(l) -2.20 3.00 2.09; H(l) 0.90 -0.36 1.08; N(l) 4.40 1.65 1.23"}}, "notes": ["The two faces' tops are bound in unlike ways, so their difference includes a change of path.", "Where a top lies below the reactants or the products, the barrier is only the rise to the higher of those.", "In RPBE the reactant lies above the free molecule at this structure, so barriers and rates from that state mean little there."], "doubts": ["The barrier to getting through the layer from the gas has no estimate here, and may be what limits this step.", "Some of these results are doubtful; see the notes after them."], "notes_on_the_results": {"doubts": ["Ir(C2H4)2(Cp)* has a ring that lies on the surface, and holds its Ir by only one carbon, so it's well on the way to splitting.", "Ir(C2H4)2(Cp)* on the clean face has a ring that lies on the slab, and holds its Ir by only one carbon, so it's well on the way to splitting.", "In rev-vdW-DF2 1 of 5 starts of Ir(C2H4)2(Cp)* on the clean face didn't stay as they were. The lowest of those became Ir(CH2CH)(C2H4)(Cp)* + H*, 0.21 eV above the given state, which may be short-lived.", "On PET-MAD 14 of 112 starts of Ir(C2H4)2(Cp)* on the clean face broke up, so it may split as it lands. Its state is only the lowest that stayed whole."]}, "run_times": ["a search for a fragment's layers with the learned potential PET-MAD (200 atoms): 4,865 s on 16 vCPUs (AMD EPYC).", "anneals by molecular dynamics, and relaxations with a learned potential, and not DFT (148 atoms): 34 s on one shared H100.", "relaxations with a learned potential, and not DFT (148 atoms): 1 s on one shared H100.", "rev-vdW-DF2 relaxation of a slab in our DFT code, 4 runs (148 atoms): 391 to 1,111 s each on 16 vCPUs (AMD EPYC, Intel Xeon).", "rev-vdW-DF2 single point on a slab in our DFT code, with a search for lower electronic states, 4 runs (148 to 171 atoms): 205 to 693 s each on 16 vCPUs (AMD EPYC, Intel Xeon).", "a search for a fragment's poses with the learned potential PET-MAD (143 atoms): 3,011 s on 16 vCPUs (Intel Xeon).", "a search for a step's saddles with the learned potential PET-MAD, 3 runs (143 to 171 atoms): 1,223 to 3,057 s each on 16 vCPUs (Intel Xeon).", "a search for a fragment's poses among spectators with the learned potential PET-MAD (171 atoms): 2,737 s on 16 vCPUs (AMD EPYC).", "rev-vdW-DF2 search for a saddle and its ends in our DFT code, with the learned potential PET-MAD choosing the steps, 3 runs (171 atoms): 2,576 to 5,993 s each on 16 vCPUs (Intel Xeon).", "r²SCAN+rVV10 single point on a slab in our DFT code, with a search for lower electronic states, 2 runs (148 to 171 atoms): 312 to 1,237 s each on 16 vCPUs (AMD EPYC, Intel Xeon).", "optB88-vdW single point on a slab in our DFT code, with a search for lower electronic states, 2 runs (148 to 171 atoms): 103 to 182 s each on 16 vCPUs (AMD EPYC, Intel Xeon).", "RPBE single point on a slab in our DFT code, with a search for lower electronic states, 2 runs (148 to 171 atoms): 74 to 130 s each on 16 vCPUs (AMD EPYC, Intel Xeon).", "rev-vdW-DF2 force constants of an adsorbate by finite differences in our DFT code, 4 runs (171 atoms): 2,404 to 3,734 s each on 16 vCPUs (Intel Xeon)."]}